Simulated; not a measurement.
{"formula": "La2FeCoGe2C", "space_group": "Cm", "property": "Bader charges", "method": {"name": "r²SCAN, with Bader's analysis of the density", "program": "our DFT code", "known_error": "In our tests on over 100 crystals, our DFT code's and VASP's mean charges of an element differed by 0.01 e in the median, and by about 0.3 e at most, in perchlorates, where our DFT code's match a calculation with all the electrons."}, "notes": ["Sites are numbered by element in the order of the structure's list, and are given only where an element's atoms differ by 0.05 e or more.", "A Bader charge is not an oxidation state: in a salt it's usually smaller, and in an alloy it also counts how the atoms share the space.", "Our own script averages the atoms' charges, and gives any maximum of the density on a bond between two like atoms of a non-metal or metalloid to those atoms.", "Electrons between the atoms, as in an electride, count as an atom's unless the density has a maximum there.", "The remaining notes are on the crystal's structure and ground state.", "r²SCAN puts the magnetic metals Cr, Fe and Co too low in energy beside many of their compounds, so one that has been made can seem unstable, most of all where that element is among its competing phases.", "r²SCAN can give a metal moments that are too large, or that the real one lacks, and can choose the wrong order."], "caution": "The crystal's structure or ground state is in some doubt; see the notes after the results.", "values": {"mean_charges_e": {"La": 1.54, "Fe": 0.16, "Co": -0.08, "Ge": -0.91, "C": -1.35}, "charges_of_unlike_sites_e": {"Ge1": -0.87, "Ge2": -0.95}, "mean_basin_volumes_Å3": {"La": 21.9, "Fe": 13.5, "Co": 14.1, "Ge": 23.3, "C": 13.5}}, "structure": {"cell": {"a": 11.26, "b": 4.095, "c": 7.203, "beta": 127.57}, "sites": [["La", "2a", 0, 0, 0], ["La", "2a", 0.1075, 0, 0.5939], ["Fe", "2a", 0.369, 0, 0.2217], ["Co", "2a", 0.7361, 0, 0.3734], ["Ge", "2a", 0.3672, 0, 0.5533], ["Ge", "2a", 0.7378, 0, 0.0388], ["C", "2a", 0.5525, 0, 0.2969]], "relaxed_in": "r²SCAN", "starting_structure": "a calculated one from the Open Quantum Materials Database"}, "ground_state": {"method": "r²SCAN", "program": "our DFT code", "energy_above_hull_meV_per_atom": 50, "magnetic_order": "antiferromagnetic"}, "notes_on_the_results": {"notes": ["The remaining notes are on the crystal's structure and ground state.", "In its magnetic order, a distortion strains the crystal by up to 0.6% and shifts atoms by up to 0.04 Å, which is averaged out in the structure that is given."]}, "run_times": {"this_property": ["Our DFT code, r²SCAN single point with Bader charges (14 atoms, 360 k-points, spin-polarised): 2.6 min on 16 vCPUs (AMD EPYC)."]}}